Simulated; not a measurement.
{"formula": "Rh2CuGe", "space_group": "P4/mmm", "property": "orbital make-up of the electronic states", "method": {"name": "r²SCAN, with Löwdin's projections of the states", "program": "our DFT code", "known_error": "In our tests on 61 crystals, our DFT code and VASP agreed within 0.05 eV on a centre and 1 point on a share nine times in ten, but another choice of orbitals often changes a share by 10 to 60% of itself, and typically moves a centre by 0.1 eV, or by 0.3 for an early metal's d and 0.7 for a metal's p."}, "notes": ["Our DFT code projects the states on free atoms' orbitals, made orthogonal by Löwdin's method, and our own script averages over energy, so counts and shares are approximate.", "A shell's centre is the mean energy of the middle 80% of its filled states, over all its element's atoms, and its marks are the means around their 10% and 90% points. Its count includes its share of the bonds, so a formally empty shell has one too.", "Energies are from the Fermi level, and states are counted down to −12 eV, or −17 for Ge 4s and Ge 4p. A shell may have gaps between its marks, so its centre is a mean and needn't be a level. Weight in a distant band can pull a mark far out, and the centre too.", "Densities of states are of both spins, and are converged to about 5%, except beside narrow peaks and in dips. Those at the Fermi level are averaged over about 0.1 eV, so beside a steep edge they take in its tail.", "The rest of the states lies in shells that aren't named, such as most elements' outer s, or in no orbital, as between the atoms. Most metals' empty p shells aren't projected on, so their neighbours' counts and shares take in part of that weight."], "structure": {"cell": {"a": 4.211, "c": 2.963}, "sites": [["Rh", "2e", 0, 0.5, 0.5], ["Cu", "1a", 0, 0, 0], ["Ge", "1c", 0.5, 0.5, 0]], "relaxed_in": "r²SCAN", "starting_structure": "a calculated one from the Open Quantum Materials Database"}, "values": {"filled_shells": {"Rh 4d": {"electrons_per_atom": 8.5, "centre_eV": -2.78, "lower_mark_eV": -5.3, "upper_mark_eV": -0.6}, "Cu 3d": {"electrons_per_atom": 9.7, "centre_eV": -2.5, "lower_mark_eV": -4.2, "upper_mark_eV": -1.0}, "Ge 4s": {"electrons_per_atom": 1.3, "centre_eV": -10.01, "lower_mark_eV": -11.6, "upper_mark_eV": -4.6}, "Ge 4p": {"electrons_per_atom": 2.7, "centre_eV": -4.93, "lower_mark_eV": -7.3, "upper_mark_eV": -2.2}}, "states_at_the_fermi_level_per_eV_per_atom": 0.55, "mean_states_per_eV_per_atom_in_ranges_from_the_fermi_level": {"−1.5 to 0 eV": 1.0, "−0.3 to 0 eV": 1.03, "0 to 0.3 eV": 0.32, "0 to 1.5 eV": 0.44}, "shares_at_the_fermi_level_percent": {"Rh 4d": 72, "Cu 3d": 20, "Ge 4p": 4, "Ge 4s": 1, "the rest": 4}, "states_at_the_fermi_level_per_eV_per_atom_of_its_element": {"Rh 4d": 0.8, "Cu 3d": 0.43, "Ge 4s": 0.021, "Ge 4p": 0.092}}, "ground_state": {"method": "r²SCAN", "program": "our DFT code", "energy_above_hull_meV_per_atom": 90, "magnetic_order": "none"}, "notes_on_the_results": {"notes": ["Within 1.5 eV of the Fermi level the density of states, per eV and atom and averaged over about 0.1 eV, is highest (2.39) at the lower end of that range. Within 1.5 eV of the Fermi level it is lowest (0.25) at +0.30 eV.", "The remaining notes are on the crystal's structure and ground state.", "The crystal lies 90 meV per atom above another structure of this formula, one from the Materials Project in space group Fm-3m."]}, "run_times": {"this_property": ["Our DFT code, r²SCAN single point with density of states (4 atoms, 972 k-points, 5,632-point k-mesh for the density of states): 19 s on 4 vCPUs (Intel Xeon)."]}}